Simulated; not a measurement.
{"formula": "Ti4WGa3", "space_group": "I4/mmm", "property": "optical response and colour of a metal", "method": {"name": "r²SCAN", "program": "dft", "known_error": "In our tests on 21 metals, its reflectance near 633 nm missed the measured one by 4 percentage points in the median, but by 19 to 28 in copper, TiN and AuAl₂, and in an earlier test by 38 in VN."}, "notes": ["The spectrum is that of independent particles, without local fields or spin–orbit coupling. The free electrons' damping isn't calculated, but taken as 0.1 eV. The transitions between bands are smeared by 0.1 eV, and their lifetimes, which would smooth peaks and dips, are left out.", "A reflectance is a flat surface's at normal incidence, and the colour is that of its mirror reflection in daylight. They and ε are means over polarisations. The film is free-standing and has that mean ε, and the sunlight is AM1.5G. The sphere is far smaller than the wavelength, and a value for a range is a mean over photon energy.", "The lowest plasmon is taken as the first energy at which ε₁ rises through zero with an ε₂ under 2, or under 5 if that zero is sharp. The strongest peak of energy loss can lie far higher. Over 8 eV ε₁ often grazes zero, so the plasmon can be many eV wide, and another zero could have counted. Its energy hasn't been tested against measurement."], "structure": {"cell": {"a": 4.409, "c": 12.821}, "sites": [["Ti", "8g", 0, 0.5, 0.1233], ["W", "2a", 0, 0, 0], ["Ga", "2b", 0, 0, 0.5], ["Ga", "4e", 0, 0, 0.2423]], "relaxed_in": "r²SCAN", "starting_structure": "a calculated one from the Alexandria database"}, "values": {"unscreened_plasma_energy_of_free_electrons_eV": 2.4, "least_unscreened_plasma_energy_over_polarisations_eV": 2.25, "polarisation_of_plasmon_and_onset": "none, as they are those of the mean ε", "lowest_plasmon_eV": 17.55, "interband_onset_eV": null, "reflectance_percent": {"450 nm": 54, "550 nm": 53, "633 nm": 56, "650 nm": 56}, "permittivity_at_633_nm": {"ε1": 8.8, "ε2": 28}, "interband_ε2": {"0.5 eV": 27, "0.75 eV": 37, "1 eV": 25, "1.25 eV": 23, "1.5 eV": 27, "2 eV": 28, "3 eV": 22, "5 eV": 12}, "colour_CIELAB": {"L*": 78, "a*": 2, "b*": 0, "C*": 2}, "sunlight_absorbed_by_an_opaque_piece_percent": 46, "daylight_through_a_10_nm_film_percent": 18, "width_of_hyperbolic_range_eV": 0.0, "absorption_of_a_small_sphere_in_water_um2_per_um3": {"400 to 700 nm": 9.7, "700 to 1350 nm": 3.3}, "mean_interband_ε2_from_800_to_2500_nm": 28}, "ground_state": {"method": "r²SCAN", "program": "dft", "energy_above_hull_meV_per_atom": 44, "magnetic_order": "none"}, "notes_on_the_results": {"notes": ["The free electrons' plasma energy is 2.40 eV (2.5 across c and 2.3 along c). The mean ε₁ first rises through zero at 0.40 eV, but with an ε₂ of 37 that is too damped to count as a plasmon. The lowest zero that is sharp, or has little loss, is the plasmon at 17.55 eV.", "Up to 8 eV, the mean ε₂ of the transitions between bands has local peaks of 38 at 0.7 eV and 31 at 1.8 eV. It is already over 1 at 0.3 eV, the lowest energy that is looked at, so no onset is given. A clear window, in which it stays under 1 just above the plasmon, is looked for only where the plasmon lies under 5 eV.", "At 633 nm, depending on the polarisation, it reflects 57% across c and 52% along c, a contrast of 5 points.", "The absorption of a small sphere of it in water has no strong, clear peak between 0.5 and 5 eV, but rises to 44 μm² per μm³ by 5 eV. The sphere's plasmon needs ε₁ near −3.5 and a small ε₂.", "From 4.47 eV to 4.73 eV, ε₁ is negative for one polarisation and positive for another, and that is the widest of several such stretches. But to count as hyperbolic it has to be larger in size than ε₂ in both, and no such range is 0.05 eV wide. Within that stretch it comes nearest at 4.60 eV, where ε is −2.4 + 13i across c and 0.69 + 13i along c."]}, "run_times": {"this_property": ["r²SCAN single point with independent-particle optics (8 atoms, 512 k-points, 116 bands, k·p interpolation between the k-points): 97 s on 4 vCPUs (AMD EPYC)."]}}